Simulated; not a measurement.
{"formula": "Cs3Ge2Br4Cl3", "space_group": "Imm2", "property": "relaxed structure and formation energy", "method": {"name": "r²SCAN+rVV10", "program": "dft"}, "notes": ["A learned potential took the relaxation's first steps, and DFT finished it. No distortion of lower symmetry was looked for, except any that an order of spins or orbitals brings, so the crystal may be unstable against one.", "The hull is built from a list of measured and predicted phases of these elements, in the same method. Most of those were relaxed by a learned potential and then loosely by DFT, which in a few left the potential's cell as it was.", "A label such as Cs1 counts that element's sites, in the structure's order.", "The formation energy is relative to bcc Cs, diamond Ge, solid Br₂ and Cl₂ molecules.", "Our list of phases has no other structure of this formula, so none was compared.", "The gap of a halide in r²SCAN+rVV10 is typically 25 to 35% too narrow, by our tests."], "structure": {"cell": {"a": 5.264, "b": 28.224, "c": 5.496}, "sites": [["Cs", "2a", 0, 0, 0], ["Cs", "4d", 0, 0.18, -0.0026], ["Ge", "4d", 0, 0.4056, 0.9926], ["Br", "4d", 0, 0.307, -0.0034], ["Br", "4d", 0, 0.4084, 0.5216], ["Cl", "2b", 0, 0.5, 0.0067], ["Cl", "4d", 0, 0.0931, 0.5029]], "relaxed_in": "r²SCAN+rVV10", "before_relaxation": {"source": "a calculated one from the Alexandria database", "space_group": "Imm2", "cell": {"a": 5.37, "b": 28.873, "c": 5.656}, "sites": [["Cs", "2a", 0, 0, 0], ["Cs", "4d", 0, 0.1804, 0.007], ["Ge", "4d", 0, 0.4059, 0.9974], ["Br", "4d", 0, 0.3086, 0.0069], ["Br", "4d", 0, 0.4079, 0.5343], ["Cl", "2b", 0, 0.5, 0.0152], ["Cl", "4d", 0, 0.0939, 0.5133]]}}, "values": {"formation_energy_eV_per_atom": -1.511, "energy_above_hull_meV_per_atom": 14, "cohesive_energy_eV_per_atom": 3.2, "band_gap_eV": 1.35, "gap_is_direct": true, "least_direct_gap_eV": 1.35, "density_g_per_cm3": 3.94, "volume_Å3_per_atom": 34.02, "magnetic_order": "none", "dimensions_of_bonding": 3, "is_polar": true, "nearest_neighbours_Å": {"Ge–Br": 2.59, "Ge–Cl": 2.63, "Cs–Br": 3.59}, "neighbours": {"Cs1": "4 Br at 3.69 Å and 8 Cl at 3.78 to 3.83 Å [CsBr₄Cl₈ cuboctahedron]", "Cs2": "7 Br at 3.59 to 3.83 Å and 2 Cl at 3.66 and 3.71 Å", "Ge": "3 Br (1 at 2.59, 1 at 2.78 and 1 at 2.91 Å) and 3 Cl (2 at 2.63 and 1 at 2.67 Å) [GeBr₃Cl₃ octahedron, uneven bonds]", "Br1": "1 Ge at 2.78 Å and 5 Cs (1 at 3.59, 2 at 3.82 and 2 at 3.83 Å)", "Br2": "2 Ge at 2.59 and 2.91 Å (177° apart) and 4 Cs (2 at 3.63 and 2 at 3.69 Å)", "Cl1 and Cl2": "2 Ge at 2.63 to 2.67 Å (177° apart) and 4 Cs at 3.66 to 3.83 Å"}, "lowest_mixture_of_other_formulas": [{"formula": "CsGeBr3", "space_group": "R3m", "share_of_atoms": 0.417, "formation_energy_eV_per_atom": -1.239, "structure_is_from": "the Materials Project"}, {"formula": "CsGeCl3", "space_group": "R3m", "share_of_atoms": 0.417, "formation_energy_eV_per_atom": -1.599, "structure_is_from": "the Materials Project"}, {"formula": "CsBr", "space_group": "Pm-3m", "share_of_atoms": 0.167, "formation_energy_eV_per_atom": -2.06, "structure_is_from": "the Materials Project"}], "energy_above_that_mixture_meV_per_atom": 14}, "notes_on_the_results": {"notes": ["Through its 3 Br and 3 Cl, Ge shares corners with 5 Ge (Ge–Cl/Br–Ge 177°). That count leaves out Cs.", "No moments survive from a start with parallel spins.", "The band gap is direct, at the zone-boundary point k = (0.5, 0, 0.5). Here k is in the reciprocal axes of the conventional cell."], "on_the_method": {"known_error": "On compounds with a large volume per atom in our tests, it missed measured formation enthalpies by 0.06 eV per atom and volumes by 1.7% on average. Its competing phases and elements may have used any of our builds. Put on one zero, their energies agreed within 0.13 meV per atom in nine of ten, but about one magnetic run in fifty ended in another state."}}, "run_times": {"relaxation_and_ground_state": ["The learned potential PET-MAD, first guess at the structure, which DFT may not use (12 atoms): 12 s on 4 vCPUs (AMD EPYC).", "r²SCAN+rVV10 single point (12 atoms, 25 k-points, spin-polarised): 30 s on 4 vCPUs (Intel Xeon).", "r²SCAN+rVV10 relaxation, 2 runs (12 atoms, 25 k-points): 28 s (7 steps) and 33 s (6 steps) on 4 vCPUs (Intel Xeon).", "r²SCAN+rVV10 relaxation (12 atoms, 100 k-points, 7 steps): 38 s on 16 vCPUs (AMD EPYC).", "r²SCAN+rVV10 single point with band energies (12 atoms, 25 k-points, bands at 47 k-points): 15 s on 16 vCPUs (Intel Xeon).", "r²SCAN+rVV10 single point with band energies (12 atoms, 25 k-points, bands at 9 k-points): 18 s on 4 vCPUs (Intel Xeon).", "Together these used 22 vCPU-minutes."]}}